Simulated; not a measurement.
{"formula": "BaLa3Ru", "space_group": "Pmmm", "property": "plasma frequency and Fermi velocity", "method": {"name": "r²SCAN", "program": "The DFT code and BoltzTraP2 26.3.1", "known_error": "In our tests on 28 metals, its plasma frequencies missed the measured ones by 13% in the median and were mostly too high, most of all in the magnets Fe and FeSn, at 1.7 and 2.6 times the measured."}, "notes": ["BoltzTraP2 interpolated the bands from 1176 irreducible k-points. The sums over the Fermi surface are at 300 K, without spin–orbit coupling. The plasma frequency is Drude's, unscreened. All electrons are taken to have one mean free path λ, which isn't calculated. Correlations that make electrons heavier are left out."], "values": {"plasma_frequency_eV": 2.74, "rms_fermi_velocity_1e5_m_per_s": 3.16, "resistivity_times_mean_free_path_1e-16_ohm_m2": 22.5, "lowest_plasma_frequency_eV": 2.18, "highest_plasma_frequency_eV": 3.37, "resistivity_times_mean_free_path_along_best_axis_1e-16_ohm_m2": 16.8, "resistivity_times_mean_free_path_along_worst_axis_1e-16_ohm_m2": 30.3}, "structure": {"cell": {"a": 4.232, "b": 5.666, "c": 8.415}, "sites": [["Ba", "1a", 0, 0, 0], ["La", "1c", 0, 0, 0.5], ["La", "2t", 0.5, 0.5, 0.277], ["Ru", "1g", 0, 0.5, 0.5]], "relaxed_in": "r²SCAN", "starting_structure": "a calculated one from the Open Quantum Materials Database"}, "ground_state": {"method": "r²SCAN", "program": "dft", "energy_above_hull_meV_per_atom": 59, "magnetic_order": "none"}, "notes_on_the_results": {"notes": ["The plasma frequency is 3.37 eV along a, 2.53 along b and 2.18 along c, with a root mean square of 2.74. On their own k-mesh, these sums have 1.16 states per eV and atom at the Fermi level.", "The resistivity times λ is 16.8 × 10⁻¹⁶ Ω m² along a, 24.5 along b and 30.3 along c, with a harmonic mean of 22.5."]}, "run_times": {"this_property": ["r²SCAN single point with band energies, 2 runs (5 atoms, 240 k-points): 21 s (bands at 80 k-points) and 25 s (bands at 184 k-points) on 4 vCPUs (AMD EPYC).", "r²SCAN single point with band energies, 5 runs (5 atoms, 240 k-points): from 12 s (bands at 462 k-points) to 21 s (bands at 1,176 k-points) on 16 vCPUs (AMD EPYC), summing to 74 s.", "BoltzTraP2, band interpolation and Boltzmann transport, 4 runs (5 atoms, 6 bands): from 3 s (80 irreducible k-points) to 11 s (1,176 irreducible k-points) on 4 vCPUs (AMD EPYC), summing to 21 s.", "Together these used 24 vCPU-minutes."]}}